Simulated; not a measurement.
{"material": "amorphous Ge₄₈Sb₅Se₂₉Te₁₈", "family": "selector and phase-change alloys", "design": {"base": "Ge", "second": "Te", "second_percent": 18, "third": "Sb", "third_percent": 5, "fourth": "Se", "fourth_percent": 29}, "nominal_atomic_percent": {"Ge": 48.0, "Sb": 5.0, "Se": 29.0, "Te": 18.0}, "method": "One cell of this glass, which learned potentials quenched from the melt and DFT then relaxed. One cell's values scatter about the glass's. The melts were cooled under a load, which was chosen to bring six trial glasses near their measured densities. So fast a quench leaves more disorder than a real glass has, and the composition may really crystallise or unmix. VASP then calculated the cells in r²SCAN+rVV10 at one k-point, without spin. A cell counts as relaxed if no force is over 0.15 eV/Å. A learned potential proposes how the ions follow a strain or a field, and directions in which it slides are pinned. That can leave one cell's modulus a fifth too high. The moduli are Voigt's averages, an upper bound. Neighbours are counted within 0.4 Å of the sum of their covalent radii but not across four-membered rings, and their means are over the atoms. The mean bond length averages each kind of bond's median. The formation energy is from the elements' crystals and molecules, whose runs had their own cutoff and k-meshes, with no correction. The electrons' responses are plain r²SCAN's. The spectrum is of independent electrons on a finer mesh, with the empty bands raised by HSE06's shift. Tauc's line is fitted where α is 100,000 to 400,000 per cm. The index is at 1550 nm, from that spectrum alone. The index leaves out the defects' absorption, below the Tauc gap or under 0.25 eV in r²SCAN. A nearly gapless cell's index can be a fifth from the others'.", "check_against_measurements": {"summary": "Against measurements on chalcogenide films and glasses, this method's mean error, and its root-mean-square error in a change, were: density 3% low and 4% (32 cases, and 1 with no value); Young's modulus 14% low and 20% (32 cases); index 7% high and 11% (18 cases); dielectric constant κ 4% high and 24% (8 cases, and 2 with no value); Tauc gap 22% low and 29% (27 cases). Over amorphous materials of all sorts, they were 1% high and 2% for 50 bond lengths, and 1% high and 13% for 53 coordination numbers. Between like materials the Tauc gap did no better than predicting no change. There were too few cases to judge dielectric constant κ. No formation energy or thermal conductivity was compared.", "properties": {"density": {"bar": "met", "least_change_taken_as_resolved": "10%"}, "Young's modulus": {"bar": "missed, with an error in a change of 20%, against a bar of 13% and 44% for predicting no change", "least_change_taken_as_resolved": "22%"}, "refractive index": {"bar": "missed, with an error in a change of 11%, against a bar of 3.5% and 22% for predicting no change", "least_change_taken_as_resolved": "13%"}, "mean bond length": {"bar": "missed, with an error in a change of 2.7% among films, against a bar of 2% and 22% for predicting no change", "least_change_taken_as_resolved": "4%"}, "mean coordination number": {"bar": "missed, with an error in a change of 13% (15% among films), against a bar of 10% and 69% for predicting no change", "least_change_taken_as_resolved": "17%"}}, "failed": {"Tauc gap, between like materials": "an error in a change of 29%, against a bar of 9% and 24% for predicting no change"}}, "atoms_in_the_cell": {"Ge": 48, "Sb": 4, "Se": 29, "Te": 18}, "density_g_per_cm3": 5.165, "youngs_modulus_gpa": 31.044, "mean_coordination": 3.03, "mean_bond_length_angstrom": 2.575, "formation_energy_ev_per_atom": -0.03, "bulk_modulus_gpa": 23.352, "shear_modulus_gpa": 12.142, "failures": [], "structure_from_the_learned_potential": {"cubic_cell_side_angstrom": 14.036, "positions_angstrom": {"Ge": [[6.956, 13.23, 11.215], [8.759, 12.901, 2.151], [3.575, 5.465, 5.236], [3.794, 13.452, 2.216], [5.74, 9.48, 10.772], [7.002, 11.323, 1.276], [1.169, 12.081, 11.085], [1.225, 6.249, 5.629], [4.754, 7.129, 2.409], [9.065, 12.856, 7.885], [13.603, 1.138, 2.424], [5.577, 2.669, 9.984], [12.168, 6.018, 7.325], [7.22, 11.283, 7.591], [5.602, 3.912, 6.164], [12.896, 10.483, 13.285], [11.95, 12.085, 1.121], [2.508, 0.107, 10.775], [6.391, 4.933, 10.045], [2.167, 2.473, 4.92], [4.585, 6.148, 11.248], [10.679, 6.482, 3.454], [8.086, 0.843, 3.463], [8.819, 9.435, 7.812], [12.848, 5.227, 2.873], [5.244, 1.878, 12.338], [3.72, 0.265, 8.5], [12.519, 0.71, 11.76], [10.185, 8.532, 1.848], [5.879, 1.971, 2.794], [10.061, 2.389, 3.427], [1.375, 0.079, 5.23], [8.892, 0.456, 5.869], [9.302, 4.562, 4.361], [7.652, 2.428, 6.835], [8.232, 10.053, 4.455], [12.653, 4.921, 12.763], [13.954, 2.193, 8.76], [11.762, 7.205, 13.109], [1.15, 6.347, 1.902], [9.459, 10.712, 11.939], [2.158, 9.794, 4.222], [12.015, 3.035, 2.036], [12.298, 4.538, 10.338], [8.638, 7.892, 5.828], [1.546, 12.428, 1.261], [2.764, 10.916, 7.779], [3.446, 8.711, 13.129]], "Sb": [[1.981, 6.83, 11.579], [7.052, 4.457, 13.907], [13.025, 13.253, 4.26], [6.588, 6.228, 7.732]], "Se": [[1.366, 10.904, 13.298], [6.428, 11.454, 5.337], [3.777, 0.07, 12.801], [13.737, 13.865, 0.367], [7.065, 11.139, 12.858], [11.113, 7.771, 5.474], [0.249, 4.695, 9.056], [4.729, 11.161, 1.809], [10.948, 6.33, 9.621], [11.348, 3.194, 13.761], [0.747, 1.757, 11.14], [7.486, 9.139, 2.274], [2.755, 8.367, 1.428], [1.96, 10.149, 10.006], [1.797, 1.965, 2.498], [0.503, 7.771, 3.97], [3.248, 5.052, 2.838], [0.485, 7.53, 7.589], [9.306, 12.854, 10.467], [5.658, 11.652, 9.358], [7.317, 1.393, 9.0], [10.024, 11.527, 3.641], [11.55, 2.326, 9.688], [9.508, 7.363, 13.803], [12.877, 12.437, 10.786], [4.547, 3.955, 13.335], [0.281, 11.091, 2.826], [3.116, 12.618, 4.486], [10.061, 13.358, 0.199]], "Te": [[6.755, 4.579, 3.716], [7.403, 1.4, 13.622], [3.437, 2.985, 8.551], [9.37, 4.531, 6.996], [4.57, 7.922, 5.086], [4.458, 7.803, 8.963], [1.259, 13.296, 7.756], [5.918, 7.367, 13.182], [10.892, 11.029, 7.48], [8.47, 4.73, 11.497], [1.166, 4.757, 13.342], [8.381, 8.714, 10.3], [0.524, 9.969, 6.549], [12.402, 8.878, 11.221], [13.578, 4.247, 5.222], [11.329, 1.478, 5.579], [13.07, 8.357, 0.978], [4.77, 1.456, 5.239]]}}, "structure_relaxed_by_dft": {"cubic_cell_side_angstrom": 14.014, "positions_angstrom": {"Ge": [[6.915, 13.368, 11.339], [8.824, 12.898, 2.186], [3.589, 5.549, 5.248], [3.822, 13.515, 2.342], [5.527, 9.596, 10.502], [7.068, 11.433, 1.185], [1.223, 12.009, 11.079], [1.185, 6.16, 5.748], [4.865, 7.177, 2.425], [8.85, 12.813, 7.878], [13.599, 1.074, 2.382], [5.353, 2.706, 10.057], [11.968, 6.012, 7.198], [7.095, 11.195, 7.367], [5.62, 4.105, 6.135], [12.839, 10.467, 13.169], [12.02, 12.11, 1.076], [2.618, 0.021, 10.78], [6.268, 4.937, 10.093], [2.145, 2.445, 4.903], [4.468, 6.258, 11.237], [10.844, 6.349, 3.402], [8.09, 0.812, 3.566], [8.777, 9.408, 7.631], [13.026, 5.059, 2.895], [5.227, 1.903, 12.43], [3.819, 0.198, 8.464], [12.517, 0.738, 11.585], [10.28, 8.462, 1.878], [5.97, 2.037, 2.81], [10.1, 2.325, 3.531], [1.382, 0.033, 5.275], [8.82, 0.536, 6.011], [9.407, 4.544, 4.419], [7.5, 2.49, 6.889], [8.234, 9.985, 4.312], [12.538, 4.783, 12.734], [0.24, 2.321, 8.699], [11.774, 7.131, 13.054], [1.22, 6.366, 1.911], [9.434, 10.757, 11.717], [2.007, 9.721, 4.38], [11.985, 2.948, 2.066], [12.253, 4.498, 10.28], [8.646, 7.801, 5.704], [1.645, 12.384, 1.269], [2.613, 10.77, 7.667], [3.394, 8.676, 13.273]], "Sb": [[1.885, 6.794, 11.831], [7.003, 4.872, 13.947], [13.016, 13.172, 4.232], [6.638, 6.266, 7.763]], "Se": [[1.359, 10.816, 13.278], [6.385, 11.377, 5.094], [3.74, 0.089, 12.892], [13.836, 13.816, 0.317], [7.094, 11.157, 12.759], [11.169, 7.798, 5.403], [0.366, 4.766, 9.263], [4.812, 11.263, 1.769], [10.918, 6.353, 9.586], [11.131, 3.181, 13.842], [0.854, 1.677, 11.086], [7.506, 9.181, 2.116], [2.917, 8.56, 1.665], [2.019, 10.073, 9.995], [1.783, 2.012, 2.502], [0.471, 7.619, 4.022], [3.32, 5.04, 2.903], [0.333, 7.507, 7.642], [9.251, 13.031, 10.359], [5.371, 11.529, 8.936], [7.056, 1.392, 9.009], [10.075, 11.466, 3.664], [11.671, 2.26, 9.483], [9.527, 7.46, 13.744], [12.912, 12.404, 10.676], [4.573, 3.891, 13.571], [0.286, 11.057, 2.835], [3.12, 12.547, 4.542], [10.144, 13.485, 0.274]], "Te": [[6.87, 4.655, 3.726], [7.496, 1.097, 13.373], [3.305, 2.926, 8.432], [9.382, 4.522, 7.056], [4.682, 7.944, 5.145], [4.307, 7.672, 8.854], [1.304, 13.249, 7.794], [5.901, 7.47, 13.203], [10.788, 11.113, 7.484], [8.384, 4.731, 11.511], [1.038, 4.517, 13.362], [8.206, 8.769, 10.129], [0.157, 9.88, 6.564], [12.38, 8.787, 11.117], [13.625, 4.05, 5.346], [11.32, 1.374, 5.704], [13.113, 8.339, 0.909], [4.899, 1.569, 5.253]]}}, "run_times": ["melt and quench on a learned NEP in LAMMPS, and an anneal on PET-MAD-S 1.6, 6 runs (99 to 101 atoms): 1,180 to 1,227 s each on 4 vCPUs (AMD EPYC).", "r²SCAN+rVV10 relaxation in VASP, 6 runs (99 to 101 atoms): 572 to 1,329 s each on 16 vCPUs (AMD EPYC, Intel Xeon).", "r²SCAN response to a field in VASP, 4 runs (99 to 101 atoms): 2,928 to 4,942 s each on 16 vCPUs (AMD EPYC).", "r²SCAN+rVV10 force constants in VASP, 4 runs (99 to 101 atoms): 459 to 699 s each on 16 vCPUs (AMD EPYC).", "r²SCAN+rVV10 elastic constants in VASP, 6 runs (99 to 101 atoms): 823 to 1,734 s each on 16 vCPUs (AMD EPYC, Intel Xeon).", "HSE06 levels in VASP, 4 runs (99 to 101 atoms): 119 to 214 s each on 16 vCPUs (AMD EPYC, Intel Xeon).", "r²SCAN optical spectrum in VASP, 4 runs (99 to 101 atoms): 360 to 1,070 s each on 16 vCPUs (AMD EPYC, Intel Xeon)."]}